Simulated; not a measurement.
{"material": "amorphous Si₁₆Te₈₄", "nominal_atomic_percent": {"Si": 16.0, "Te": 84.0}, "how_its_cells_were_made": "A learned potential (a NEP) cooled 6 melts of about 100 atoms (starting temperature 1200 K) at 0.7 K/ps, under 0.3 GPa, and another, PET-MAD, annealed them. VASP, in r²SCAN+rVV10 without spin, then relaxed each glass's atoms and volume at 0 K. The melts were cooled under a load, which was chosen to bring six trial glasses near their measured densities. So fast a quench leaves more disorder than a real glass has, and the composition may really crystallise or unmix.", "cell": "Number 2 of 6. One cell's values scatter about the glass's.", "atoms_in_the_cell": {"Si": 16, "Te": 84}, "structure": {"method": "A learned potential's quench, last relaxed in r²SCAN+rVV10 by our DFT code.", "cubic_cell_side_angstrom": 15.297, "positions_angstrom": {"Si": [[7.49, 11.68, 8.18], [13.85, 10.4, 8.88], [13.43, 13.67, 2.99], [7.42, 11.15, 13.31], [10.47, 13.78, 7.98], [4.69, 6.61, 6.42], [15.2, 9.12, 1.55], [14.26, 2.05, 14.57], [1.88, 9.1, 13.92], [3.02, 1.2, 9.76], [11.11, 0.66, 4.81], [5.33, 11.77, 5.72], [1.22, 14.84, 0.66], [2.68, 4.01, 4.44], [1.2, 7.2, 4.58], [1.58, 1.75, 1.42]], "Te": [[14.46, 5.91, 5.24], [4.29, 14.06, 5.19], [12.01, 6.8, 2.8], [12.07, 14.98, 1.32], [0.66, 3.7, 5.96], [5.03, 11.1, 8.15], [13.72, 11.64, 6.72], [13.41, 14.93, 5.18], [13.43, 9.3, 12.71], [7.94, 2.71, 0.36], [0.68, 13.12, 2.53], [3.09, 13.22, 10.55], [6.85, 0.2, 4.16], [12.79, 11.89, 10.72], [3.03, 1.7, 3.46], [3.16, 13.87, 14.71], [1.51, 13.12, 5.4], [14.48, 6.87, 0.74], [15.24, 9.35, 4.06], [12.04, 0.81, 11.31], [14.54, 14.83, 14.37], [14.05, 2.68, 10.49], [10.28, 6.63, 5.15], [8.78, 9.88, 9.48], [10.75, 13.4, 13.09], [10.95, 11.69, 6.59], [1.85, 0.17, 11.79], [10.27, 8.35, 1.3], [8.62, 13.45, 9.69], [3.7, 3.66, 9.66], [1.11, 4.89, 9.63], [14.09, 7.32, 10.76], [7.84, 12.13, 5.72], [10.82, 4.24, 8.63], [4.08, 13.27, 2.01], [5.4, 2.24, 13.34], [8.14, 5.51, 3.22], [10.04, 4.03, 1.71], [4.84, 4.13, 5.79], [5.64, 6.77, 8.81], [9.9, 10.78, 13.44], [12.72, 14.3, 9.11], [12.78, 2.86, 7.11], [4.19, 8.83, 12.96], [9.8, 14.83, 2.99], [8.9, 4.48, 6.73], [2.8, 3.12, 15.01], [14.61, 2.82, 1.65], [13.62, 10.93, 0.62], [6.21, 7.96, 4.87], [6.75, 13.58, 12.97], [11.42, 6.88, 13.98], [12.56, 8.25, 8.63], [5.33, 6.4, 14.86], [0.91, 6.78, 13.52], [4.5, 4.81, 12.41], [1.22, 13.18, 8.44], [0.73, 2.99, 12.91], [6.37, 10.22, 0.12], [4.55, 10.01, 4.06], [8.69, 14.45, 14.73], [6.75, 2.38, 9.24], [1.02, 10.19, 9.0], [8.6, 6.5, 13.6], [11.87, 2.66, 13.93], [9.56, 0.51, 6.82], [5.97, 4.4, 1.42], [2.33, 9.56, 1.04], [8.98, 9.61, 3.47], [7.88, 2.34, 11.8], [1.69, 0.79, 7.71], [12.62, 4.95, 12.29], [5.98, 0.04, 1.55], [2.54, 5.95, 2.82], [8.31, 7.26, 8.24], [2.43, 7.6, 6.77], [8.13, 11.63, 1.82], [6.5, 9.9, 11.24], [12.35, 11.37, 3.05], [11.64, 3.13, 4.56], [5.23, 15.25, 9.59], [2.66, 6.93, 11.03], [0.44, 10.89, 12.85], [8.35, 5.18, 11.28]]}}, "density": {"method": "The volume that VASP's r²SCAN+rVV10 gave after the learned potential's quench.", "known_error": "It was about 4% under the measured density in 32 chalcogenide glasses and films.", "g_per_cm3": 5.18}, "thermal_conductivity": {"method": "Calculated by the harmonic theory of Allen and Feldman, in r²SCAN+rVV10 without spin, by our plane-wave PAW DFT code. That relaxed the cell's atoms again at its volume, to 0.003 eV/Å, and found its force constants by perturbation theory, at 300 eV and Γ. They were interpolated to 4×4×4 wavevectors. The long-ranged forces of the Born charges are left out in this cell, where the filled and empty levels at that k-point, which may be a defect's, lie within 0.5 eV, and the levels there are smeared by 0.05 eV. A mode's diffusivity sums its couplings to the others by the heat flux, and we gave that sum's delta function a Gaussian's standard deviation of 0.28 meV, which is four spacings of the lower half of the modes. The modes have Bose–Einstein statistics, and the structure is frozen at every temperature. Anharmonicity, the long free paths of sound waves, any electrons' heat and a film's interfaces are left out.", "known_error": "It usually reads low, and it failed its check on changes. For about 35 chalcogenide glasses and films at room temperature, it gave a median of about 0.75 of the measured value, and 0.6 to 1.15 for eight in ten. Most bulk selenides read about 0.7, as did Ge₂Sb₂Te₅, the best-measured film, while one laboratory's films and two Te-rich glasses mostly read high. It followed the changes among bulk Ge–Ga–Se glasses, but among like tellurides it did worse than assuming none. Other temperatures are unchecked, and many such glasses soften or crystallise below 600 K.", "at_300_k_w_per_m_k": 0.128, "along_x_y_and_z_at_300_k_w_per_m_k": [0.135, 0.122, 0.127], "by_temperature_w_per_m_k": {"100 K": 0.12, "150 K": 0.125, "200 K": 0.126, "250 K": 0.127, "300 K": 0.128, "400 K": 0.128, "500 K": 0.129, "600 K": 0.129}}, "run_times": ["r²SCAN+rVV10 relaxation, perturbation theory and Allen–Feldman sums in our DFT code (100 atoms): 2,913 s on 16 vCPUs (AMD EPYC)."]}